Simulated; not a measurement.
{"material": "amorphous SiO₂/largely crystalline HfO₂ with an oxide layer of 50% La and 50% Nb, at 10.9×10¹⁴ cations/cm²", "family": "thinner and thicker dipole layers between amorphous silica and largely crystalline hafnia", "design": {"dopant": "La", "codopant": "Nb", "share": 50, "cations": 12}, "added_cations_1e14_per_cm2": {"La": 5.44, "Nb": 5.44}, "method": "Learned potentials made this structure. NEP89 quenched the two films, and PET-MAD relaxed them, and then, with every mass set to 25 u, melted the middle of the stack at 5000 K, held it at 3200 K for 4.5 ps, cooled it to 1400 K in 9 ps and then to 100 K, and relaxed it. r²SCAN at 500 eV (PAW, Γ point, dipole correction) then relaxed it for up to 12 steps, towards 0.12 eV/Å. Atoms tagged 0 stayed where the potentials put them, and those tagged 2 moved as one body. The undoped stacks' and crystalline oxides' values were calculated beforehand in the DFT code, with the same PAW files. A threshold shift is the vacuum step of a blank, which is the same stack with a layer of HfO₂, less this stack's. The blank's layer has as many cations as this one. What HSE06 adds to the blank is taken from a blank with eight. No cell was tested for whether bonds still join the silica to the hafnia.", "check_against_measurements": "At this dose the method failed its check. With La, Al and Y, mean shifts from the blank were 0.37 V off, where predicting no shift gives 0.29, though the three came out in the measured order. From the stack with no layer, which wasn't the check's zero, they were 0.20 V off. The measured values were interpolated or scaled from other doses, and the other elements and quantities are unchecked at this one. Measured with La alone, in other stacks: −55 mV for each 10¹⁴/cm² (Suarez-Segovia et al., IEEE Electron Device Letters), and −0.35 V from a cap of unknown dose (Sato et al., VLSI Symposium 2008). No measured shift was compared for Nb.", "limits": "There is no silicon channel, gate metal or fixed charge, and the layer was put at the interface by hand. The potentials have no explicit long-range electrostatics. PET-MAD's energies favour large dipoles more than r²SCAN's do, so it probably exaggerates differences between layers. The slab's free faces can set its gap. The melt's height is fixed by an assumed volume for each oxide, which the added thickness mostly repeats.", "note": "This is one small glass. Its step scatters from glass to glass by 0.6 to 1.2 V, depending on the layer, so only the mean of many is a prediction. A state's shares are as the DFT code divides it among the atoms, and another division would give other shares.", "zero_of_the_shifts": "The blank only adds HfO₂ to HfO₂, which should shift nothing, yet its vacuum step lies 0.41 ± 0.05 V from that of the stack with no layer, for an unknown cause. So the zero of these shifts is unsure by about that much, and those from the blank were mostly more negative than the measured ones.", "threshold_shift_of_all_cells_V": {"mean": -0.447, "standard_error": 0.075, "cells": 128, "mean_from_the_stack_with_no_layer": -0.037}, "r2SCAN": {"vacuum_step_hafnia_less_silica_eV": -1.411, "slab_gap_eV": 3.039, "highest_filled_state_shares": {"O": 0.95, "Si": 0.0, "Hf": 0.04, "Nb": 0.0, "La": 0.0}, "lowest_empty_state_shares": {"O": 0.32, "Si": 0.0, "Hf": 0.03, "Nb": 0.63, "La": 0.02}, "threshold_shift_V": -0.418, "largest_force_left_eV_per_angstrom": 0.089, "dopants": {"La": {"effective_coordination_number": 5.47, "oxygen_bond_angstrom": 2.438, "share_of_its_oxygens_on_Si": 0.34, "share_of_its_oxygens_on_Hf": 0.45}, "Nb": {"effective_coordination_number": 4.49, "oxygen_bond_angstrom": 1.906, "share_of_its_oxygens_on_Si": 0.21, "share_of_its_oxygens_on_Hf": 0.38}}, "Si_O_Si_bridges": 41, "oxygens_on_one_Si": 14, "O_O_bonds": 0}, "structure_from_the_learned_potentials": {"cell_angstrom": [10.5, 10.5, 31.0], "elements": "O Si O O O O Si O O O Si O O O Si O O Si O Si O Si O O O Si O Si Si O Si Si O O O O Si O O O O O Si O O O O O Si Si Si Si O O O O O O O O Si O O Si Si Si O O Si O Si O O Hf O Hf Hf Hf Hf O Hf O Hf Hf O O Hf O Hf O Hf O Hf O O Hf O O O Hf O Hf O O O O O O O O O O Hf O O O O O O O O O O O Hf Hf Hf O Hf O O Hf O O O O Hf O Hf O Hf O O O O O Nb O O La O O Nb O O Nb O Nb O O O La Nb O O O O La La O Nb La O O O O O O O La", "tags": "010100001001101001000101011101000010001111011110110101011011111010010011112211221221121212112222111112212221122121222111122212211112121112222121111111111111111111111111111111111111", "positions_angstrom": [[2.121, 7.28, 5.113], [6.058, 8.644, 9.842], [10.264, 1.556, 7.848], [3.082, 7.247, 13.637], [2.691, 8.242, 7.602], [8.355, 8.876, 6.667], [4.831, 10.38, 5.996], [0.05, 10.174, 5.887], [5.61, 2.84, 17.455], [6.27, 8.581, 8.235], [0.687, 0.964, 6.624], [1.123, 9.543, 13.566], [1.392, 2.742, 9.879], [10.127, 7.461, 5.484], [0.771, 6.233, 10.964], [0.096, 8.623, 7.9], [5.405, 4.219, 6.262], [5.984, 5.618, 9.973], [1.073, 3.748, 7.452], [0.381, 2.865, 8.607], [3.674, 9.359, 5.418], [8.805, 4.495, 10.256], [3.021, 3.514, 5.589], [7.41, 9.168, 13.243], [0.8, 4.905, 5.129], [3.936, 1.781, 12.839], [5.014, 9.868, 14.463], [8.247, 9.85, 17.034], [0.868, 6.426, 5.696], [7.451, 5.014, 9.621], [1.425, 3.586, 5.877], [3.498, 0.993, 8.219], [4.831, 1.484, 5.522], [4.603, 10.494, 7.589], [7.206, 9.542, 10.588], [6.742, 6.724, 6.505], [9.913, 8.779, 6.437], [4.023, 2.496, 7.821], [3.272, 0.762, 9.76], [5.274, 5.011, 11.27], [7.997, 0.954, 12.178], [8.352, 3.607, 11.556], [6.857, 8.356, 6.749], [1.876, 9.46, 11.043], [1.689, 4.951, 11.345], [9.557, 3.587, 9.184], [6.249, 7.166, 10.428], [1.055, 6.288, 7.315], [0.703, 8.979, 12.089], [6.425, 9.09, 14.552], [1.317, 7.613, 8.205], [8.084, 9.852, 11.919], [0.813, 2.128, 5.474], [9.677, 9.493, 11.748], [2.126, 0.716, 7.366], [3.832, 0.298, 12.193], [3.253, 2.895, 11.86], [6.137, 9.443, 5.753], [0.657, 2.635, 16.419], [1.389, 7.061, 9.711], [3.379, 10.073, 10.84], [9.759, 5.721, 10.7], [6.843, 4.333, 13.776], [5.452, 5.758, 6.876], [0.623, 10.193, 17.113], [3.242, 7.932, 6.084], [4.287, 6.706, 6.269], [4.547, 9.081, 10.31], [4.372, 2.923, 6.278], [5.309, 5.519, 8.482], [1.737, 3.302, 11.388], [6.172, 7.546, 14.949], [8.252, 3.12, 17.111], [7.804, 5.745, 20.514], [2.61, 3.339, 23.866], [4.36, 4.753, 24.352], [4.465, 5.741, 20.623], [9.553, 2.988, 21.755], [4.36, 10.0, 24.366], [6.114, 5.865, 24.072], [6.152, 8.392, 21.775], [9.608, 3.335, 23.87], [0.86, 4.75, 24.352], [2.719, 8.394, 21.799], [0.873, 1.881, 22.085], [2.609, 0.613, 24.07], [9.688, 8.205, 21.777], [4.358, 8.626, 25.837], [0.802, 0.433, 20.596], [7.856, 3.378, 25.825], [2.616, 8.138, 18.348], [6.575, 1.949, 19.855], [9.61, 2.084, 25.454], [2.609, 8.587, 23.882], [4.356, 3.381, 25.823], [0.861, 9.999, 24.366], [0.778, 0.757, 18.326], [7.899, 7.212, 21.94], [4.374, 2.032, 21.694], [1.141, 5.744, 20.266], [5.537, 2.146, 12.969], [7.862, 4.751, 24.356], [0.859, 6.185, 25.883], [7.907, 9.701, 22.226], [4.36, 0.942, 25.882], [6.107, 3.341, 23.868], [6.107, 8.588, 23.882], [0.71, 4.426, 21.949], [7.821, 1.858, 22.025], [0.86, 0.941, 25.884], [0.862, 3.379, 25.823], [9.667, 1.579, 20.265], [2.61, 7.332, 25.461], [4.442, 4.497, 22.26], [7.865, 6.185, 25.886], [9.61, 0.608, 24.074], [6.112, 0.613, 24.072], [0.992, 7.174, 21.774], [6.284, 9.68, 20.245], [2.96, 7.103, 20.124], [0.919, 9.678, 22.246], [9.611, 5.863, 24.068], [9.608, 8.584, 23.881], [4.36, 6.186, 25.881], [6.139, 3.03, 21.789], [7.858, 9.998, 24.368], [6.11, 2.089, 25.453], [6.233, 5.077, 16.232], [2.574, 3.063, 21.725], [9.647, 6.522, 20.102], [9.673, 9.533, 20.296], [2.611, 2.089, 25.452], [4.33, 9.716, 22.132], [2.608, 5.865, 24.067], [7.914, 0.23, 18.306], [3.166, 7.876, 16.374], [7.984, 0.353, 20.439], [7.86, 0.94, 25.887], [9.611, 7.331, 25.461], [0.86, 8.626, 25.837], [6.112, 7.334, 25.463], [4.441, 7.177, 22.082], [7.855, 8.625, 25.839], [1.464, 6.412, 18.342], [0.759, 8.758, 17.814], [1.828, 10.346, 16.016], [1.297, 2.71, 18.128], [0.743, 2.679, 12.489], [7.082, 9.941, 15.859], [4.421, 0.484, 19.922], [6.01, 4.373, 20.199], [0.462, 4.112, 18.936], [7.395, 2.642, 12.828], [8.586, 3.778, 19.988], [6.116, 6.98, 20.12], [7.769, 4.155, 15.495], [0.656, 7.211, 15.348], [4.432, 4.309, 16.959], [4.247, 9.485, 18.015], [2.802, 4.518, 20.316], [3.182, 1.708, 14.281], [4.913, 5.797, 13.426], [2.08, 8.148, 14.849], [8.28, 8.248, 17.374], [8.428, 2.51, 14.41], [7.849, 4.5, 22.216], [4.391, 5.756, 18.173], [6.096, 7.307, 17.425], [4.251, 0.553, 16.112], [9.693, 10.318, 16.331], [7.252, 3.425, 18.658], [9.936, 6.555, 17.37], [3.837, 4.619, 15.282], [2.371, 9.546, 20.049], [7.543, 5.436, 18.416], [0.677, 7.356, 12.132], [2.243, 1.885, 19.965], [9.045, 5.355, 15.489], [3.074, 3.009, 17.557], [0.657, 1.484, 14.344]]}, "structure_after_r2SCAN": {"cell_angstrom": [10.5, 10.5, 31.0], "elements": "O Si O O O O Si O O O Si O O O Si O O Si O Si O Si O O O Si O Si Si O Si Si O O O O Si O O O O O Si O O O O O Si Si Si Si O O O O O O O O Si O O Si Si Si O O Si O Si O O Hf O Hf Hf Hf Hf O Hf O Hf Hf O O Hf O Hf O Hf O Hf O O Hf O O O Hf O Hf O O O O O O O O O O Hf O O O O O O O O O O O Hf Hf Hf O Hf O O Hf O O O O Hf O Hf O Hf O O O O O Nb O O La O O Nb O O Nb O Nb O O O La Nb O O O O La La O Nb La O O O O O O O La", "tags": "010100001001101001000101011101000010001111011110110101011011111010010011112211221221121212112222111112212221122121222111122212211112121112222121111111111111111111111111111111111111", "positions_angstrom": [[2.121, 7.28, 5.113], [6.117, 8.629, 9.842], [10.264, 1.556, 7.848], [3.393, 7.391, 13.312], [2.691, 8.242, 7.602], [8.355, 8.876, 6.667], [4.831, 10.38, 5.996], [0.05, 10.174, 5.887], [5.936, 2.796, 17.324], [6.27, 8.581, 8.235], [0.687, 0.964, 6.624], [1.262, 9.556, 13.477], [1.376, 2.75, 9.879], [10.127, 7.461, 5.484], [0.831, 6.255, 10.956], [0.096, 8.623, 7.9], [5.405, 4.219, 6.262], [6.056, 5.606, 9.92], [1.073, 3.748, 7.452], [0.381, 2.865, 8.607], [3.674, 9.359, 5.418], [8.857, 4.589, 10.139], [3.021, 3.514, 5.589], [7.78, 9.135, 13.128], [0.8, 4.905, 5.129], [4.022, 1.858, 12.787], [5.471, 9.95, 14.329], [8.769, 9.744, 16.86], [0.868, 6.426, 5.696], [7.572, 5.242, 9.477], [1.425, 3.586, 5.877], [3.498, 0.993, 8.219], [4.831, 1.484, 5.522], [4.603, 10.494, 7.589], [7.388, 9.406, 10.494], [6.742, 6.724, 6.505], [9.913, 8.779, 6.437], [4.023, 2.496, 7.821], [3.306, 0.817, 9.767], [5.504, 4.824, 11.19], [8.013, 0.961, 11.951], [8.384, 3.636, 11.367], [6.857, 8.356, 6.749], [2.01, 9.43, 10.97], [1.738, 4.971, 11.333], [9.566, 3.662, 9.066], [6.111, 7.148, 10.482], [1.055, 6.288, 7.315], [0.826, 9.005, 12.011], [6.822, 9.079, 14.442], [1.317, 7.613, 8.205], [8.27, 9.872, 11.766], [0.813, 2.128, 5.474], [9.872, 9.615, 11.578], [2.126, 0.716, 7.366], [3.86, 0.352, 12.204], [3.296, 2.928, 11.803], [6.137, 9.443, 5.753], [0.9, 2.555, 16.363], [1.448, 7.068, 9.7], [3.467, 10.126, 10.834], [9.825, 5.758, 10.672], [7.088, 4.374, 13.626], [5.452, 5.758, 6.876], [1.127, 10.035, 16.931], [3.242, 7.932, 6.084], [4.287, 6.706, 6.269], [4.683, 9.209, 10.322], [4.372, 2.923, 6.278], [5.309, 5.519, 8.482], [1.77, 3.326, 11.368], [6.51, 7.539, 14.807], [8.58, 2.988, 16.82], [8.4, 5.64, 20.256], [3.233, 3.208, 23.612], [4.983, 4.622, 24.098], [5.036, 5.652, 20.393], [10.153, 2.891, 21.486], [4.982, 9.869, 24.112], [6.737, 5.734, 23.818], [6.754, 8.279, 21.525], [10.232, 3.204, 23.616], [1.482, 4.62, 24.098], [3.304, 8.287, 21.552], [1.478, 1.765, 21.84], [3.232, 0.482, 23.816], [10.273, 8.076, 21.534], [4.982, 8.496, 25.584], [1.406, 0.304, 20.362], [8.479, 3.247, 25.571], [3.157, 7.962, 18.09], [7.119, 1.838, 19.615], [10.234, 1.954, 25.2], [3.232, 8.456, 23.628], [4.979, 3.25, 25.569], [1.484, 9.868, 24.112], [1.366, 0.602, 18.114], [8.486, 7.093, 21.703], [4.975, 1.923, 21.44], [1.727, 5.639, 20.072], [5.617, 2.214, 12.895], [8.485, 4.62, 24.102], [1.482, 6.054, 25.629], [8.518, 9.58, 21.981], [4.983, 0.811, 25.629], [6.73, 3.21, 23.614], [6.73, 8.457, 23.629], [1.319, 4.316, 21.747], [8.433, 1.751, 21.767], [1.483, 0.81, 25.63], [1.486, 3.248, 25.569], [10.29, 1.483, 20.003], [3.233, 7.201, 25.208], [5.082, 4.386, 22.011], [8.488, 6.054, 25.632], [10.232, 0.477, 23.821], [6.735, 0.482, 23.818], [1.581, 7.064, 21.583], [6.905, 9.564, 19.997], [3.494, 6.978, 19.917], [1.537, 9.565, 22.005], [10.234, 5.732, 23.814], [10.231, 8.454, 23.627], [4.983, 6.055, 25.628], [6.734, 2.928, 21.53], [8.481, 9.868, 24.114], [6.733, 1.958, 25.199], [6.648, 5.009, 16.162], [3.172, 2.931, 21.477], [10.243, 6.423, 19.899], [10.272, 9.43, 20.072], [3.234, 1.958, 25.198], [4.938, 9.604, 21.868], [3.232, 5.734, 23.813], [8.52, 0.168, 18.114], [3.551, 7.756, 16.093], [8.594, 0.254, 20.206], [8.483, 0.809, 25.634], [10.234, 7.2, 25.208], [1.483, 8.495, 25.584], [6.735, 7.203, 25.209], [5.031, 7.072, 21.848], [8.478, 8.494, 25.585], [2.003, 6.232, 18.109], [1.277, 8.599, 17.615], [2.282, 10.195, 15.794], [1.731, 2.606, 17.98], [0.785, 2.698, 12.464], [7.565, 9.832, 15.74], [5.011, 0.34, 19.685], [6.561, 4.284, 19.927], [0.969, 3.986, 18.89], [7.472, 2.656, 12.646], [9.084, 3.626, 19.722], [6.704, 6.872, 19.897], [8.114, 4.127, 15.268], [1.052, 7.113, 15.117], [4.82, 4.321, 16.793], [4.801, 9.302, 17.759], [3.393, 4.407, 20.106], [3.348, 1.786, 14.259], [5.208, 5.91, 13.232], [2.408, 8.149, 14.641], [8.83, 8.155, 17.216], [8.567, 2.44, 14.182], [8.46, 4.386, 21.956], [4.836, 5.789, 18.001], [6.63, 7.268, 17.266], [4.606, 0.587, 15.948], [10.202, 10.202, 16.142], [7.714, 3.328, 18.423], [10.444, 6.396, 17.152], [4.273, 4.678, 15.117], [2.955, 9.419, 19.796], [8.178, 5.375, 18.178], [0.732, 7.388, 12.107], [2.84, 1.767, 19.717], [9.442, 5.269, 15.236], [3.409, 3.019, 17.254], [0.849, 1.446, 14.275]]}, "run_times": ["melt and quench of 2 cells with the learned potential PET-MAD, 64 runs (180 atoms): 2,250 to 5,180 s each on 4 vCPUs (AMD EPYC, Intel Xeon).", "r²SCAN relaxation, 128 runs (180 atoms): 137 to 967 s each on 16 vCPUs (AMD EPYC, Intel Xeon).", "HSE06 single point, 4 runs (180 atoms): 591 to 1,078 s each on 16 vCPUs (AMD EPYC, Intel Xeon)."]}